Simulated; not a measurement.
{"formula": "CuGeO3", "space_group": "Pmma", "property": "magnetic ground state among collinear orders", "method": {"name": "r²SCAN+U+rVV10 (U = 3 eV on Cu)", "program": "dft", "known_error": "It can choose the wrong order, or give one to a crystal that really has none, and on three antiferromagnets of divalent Cu in our tests, r²SCAN with a U made the strongest coupling 1.3 to 1.9 times the measured one. Its competing phases and elements may have used any of our builds. Put on one zero, their energies agreed within 0.13 meV per atom in nine of ten, but about one magnetic run in fifty ended in another state."}, "notes": ["The moments are spins alone, and a site's is that within a sphere whose radius is about 0.4 of its atom's shortest bond.", "In our tests on ten oxides and oxychlorides of divalent Cu, the gap in r²SCAN with a U missed measured ones by 0.4 eV on average, and was from 1.0 too narrow to 0.4 too wide."], "caution": "Some of these results are doubtful; see the notes after them.", "structure": {"cell": {"a": 8.215, "b": 2.947, "c": 4.806}, "sites": [["Cu", "2a", 0, 0, 0], ["Ge", "2f", 0.25, 0.5, 0.437], ["O", "2e", 0.25, 0, 0.6448], ["O", "4j", 0.078, 0.5, 0.2247]], "relaxed_in": "r²SCAN+U+rVV10 (U = 3 eV on Cu)", "starting_structure": "a calculated one from the Materials Project"}, "values": {"magnetic_order": "antiferromagnetic", "kind_of_order_is_decided_in_this_method": true, "net_moment_μB_per_formula_unit": 0.0, "site_moments_μB": {"Cu": [0.73, -0.73]}, "list_of_orders": [{"order": "the ground state's order (spins opposed in all of the Cu–Cu pairs at 2.94 Å, all at 4.09 Å and none at 4.82 Å)", "energy_meV_per_magnetic_atom": -13.2}, {"order": "spins opposed in all of the Cu–Cu pairs at 2.94 Å, all at 4.09 Å and half at 4.82 Å", "energy_meV_per_magnetic_atom": -13.0}, {"order": "spins opposed in all of the Cu–Cu pairs at 2.94 Å, all at 4.09 Å and all at 4.82 Å", "energy_meV_per_magnetic_atom": -12.9}, {"order": "spins opposed in all of the Cu–Cu pairs at 2.94 Å, half at 4.09 Å and all at 4.82 Å", "energy_meV_per_magnetic_atom": -12.4}, {"order": "parallel spins", "energy_meV_per_magnetic_atom": 0}]}, "measured": ["Measurements find no magnetic order, by magnetic susceptibility, on a single crystal (with a spin-Peierls singlet ground state; Chen et al., Nature Communications, 2021)."], "ground_state": {"method": "r²SCAN+U+rVV10", "program": "dft", "energy_above_hull_meV_per_atom": 43}, "notes_on_the_results": {"notes": ["By their coarse meshes of k-points, the list's energies can be several meV off.", "The crystal's relaxation began in space group Pbam with 80 atoms in the primitive cell, and ended within 0.03 Å of the higher symmetry of space group Pmma.", "Spins are opposed in all of the Cu–Cu pairs at 2.95 Å and in all at 4.11 Å. The spins form alternating (210) layers, 2.4 Å apart.", "This is the lowest state found from 56 collinear starts. The list's distances and energies, per Cu, are from rougher runs with fewer k-points, on the structure relaxed from parallel spins. With the two compared states relaxed and with the full k-points, this state lies 13.9 meV per Cu below parallel spins. The list leaves out further states, from −12.3 up.", "The electrons with a U may settle in several states, and this is the lowest that a search found in this cell."]}}